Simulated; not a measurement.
{"formula": "Li2Tl3Br5", "space_group": "Immm", "property": "electric field gradients and quadrupole couplings", "method": {"name": "r²SCAN+rVV10", "program": "dft", "known_error": "In our tests on 74 crystals, 83 quadrupole couplings of various elements lay typically 10% from the measured ones, and within 25% four times in five, though small ones can be far off."}, "notes": ["The gradients are for atoms at rest. Vzz is the tensor's principal value of largest size. A coupling is the size of eQVzz/h, for the isotope's tabulated quadrupole moment Q (Stone, IAEA, INDC(NDS)-0833, 2021). A site's number counts its element's sites in the structure's order.", "Spin–orbit coupling is left out, which can move the gradients at and beside Tl. In our tests it moved some heavy elements' by next to nothing, and Bi's in Bi₂Se₃ by over half.", "We haven't compared a gradient at Tl1 and Tl2 with measurement, so the known error doesn't cover it.", "The remaining notes are on the crystal's structure and ground state.", "Without spin–orbit coupling, the gap in r²SCAN+rVV10 of a halide of Tl or Pb is typically about 10% too narrow.", "With spin–orbit coupling a gap in r²SCAN+rVV10 is usually too narrow, so it needn't be nearer the real one than the gap without."], "caution": "Some of these results are doubtful; see the notes after them.", "values": {"sites": {"Li": {"Vzz_1e21_V_per_m2": -0.052, "asymmetry": 0.18, "isotope": "7Li", "quadrupole_coupling_size_MHz": 0.051, "highest_NQR_line_MHz": 0.025}, "Tl1": {"Vzz_1e21_V_per_m2": 1.66, "asymmetry": 0.36}, "Tl2": {"Vzz_1e21_V_per_m2": 0.81, "asymmetry": 0.7}, "Br1": {"Vzz_1e21_V_per_m2": -1.89, "asymmetry": 0.82, "Vzz_axis": "along c", "isotope": "79Br", "quadrupole_coupling_size_MHz": 14.1, "highest_NQR_line_MHz": 7.8}, "Br2": {"Vzz_1e21_V_per_m2": 1.37, "asymmetry": 0.25, "Vzz_axis": "along c (towards a neighbouring Li)", "isotope": "79Br", "quadrupole_coupling_size_MHz": 10.2, "highest_NQR_line_MHz": 5.18}, "Br3": {"Vzz_1e21_V_per_m2": -2.78, "asymmetry": 0.33, "Vzz_axis": "along b (towards a neighbouring Li)", "isotope": "79Br", "quadrupole_coupling_size_MHz": 20.8, "highest_NQR_line_MHz": 10.6}}}, "structure": {"cell": {"a": 4.065, "b": 5.531, "c": 24.725}, "sites": [["Li", "4i", 0, 0, 0.2162], ["Tl", "2b", 0, 0.5, 0.5], ["Tl", "4i", 0, 0, 0.3879], ["Br", "2d", 0.5, 0, 0.5], ["Br", "4i", 0, 0, 0.113], ["Br", "4j", 0.5, 0, 0.279]], "relaxed_in": "r²SCAN+rVV10", "starting_structure": "a calculated one, made by putting other elements into a structure from the Materials Project or the Crystallography Open Database and relaxing it with the learned potential PET-OMat"}, "ground_state": {"method": "r²SCAN+rVV10", "program": "dft", "energy_above_hull_meV_per_atom": 16, "magnetic_order": "none"}, "notes_on_the_results": {"notes": ["By Löwdin's projections, Br1's p orbital along the axis of Vzz holds 1.80 electrons, and the two across it 1.78 each on average; Br2's p orbital along the axis of Vzz holds 1.84 electrons, and the two across it 1.81 each on average; Br3's p orbital along the axis of Vzz holds 1.91 electrons, and the two across it 1.86 each on average. These counts move charge from anions to cations, so they compare only between sites with like neighbours, and to about 0.03 electron. In our tests an imbalance of under 0.2 electron followed the gradient poorly.", "Where the asymmetry is near 1, Vzz's sign and axis say little.", "The remaining notes are on the crystal's structure and ground state.", "The crystal's relaxation began in space group Imm2 with 10 atoms in the primitive cell, and ended within 0.03 Å of the higher symmetry of space group Immm."]}, "run_times": {"this_property": ["r²SCAN+rVV10 single point with electric field gradients (10 atoms, 160 k-points): 35 s on 4 vCPUs (Intel Xeon).", "r²SCAN+rVV10 single point (10 atoms, 160 k-points): 63 s on 4 vCPUs (Intel Xeon).", "Together these used 6.5 vCPU-minutes."]}}